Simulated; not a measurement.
{"formula": "CsCuS", "space_group": "Cmcm", "property": "phonon spectrum", "method": {"name": "harmonic phonons by finite displacements in r²SCAN+rVV10", "program": "The DFT code for the forces and phonopy 4.13 for the interpolation, with our own scripts for the force constants and sums", "known_error": "In our tests of r²SCAN on insulators without moments, the highest optical frequency at Γ, without any longitudinal shift, was typically 1.3% from the measured one (91 crystals) and the entropy at 298 K 1.2% (62), with nine in ten within about 6 and 4%, but one soft polar mode was 30% too low."}, "notes": ["The force constants are from frozen waves at 6 distinct wavevectors, on a superlattice that is at least 10 Å across.", "The LO–TO splitting is from Born charges and ε∞ found by perturbation theory with r²SCAN.", "The optical frequencies at Γ are without the shift of the longitudinal modes.", "The sums over the modes are given whether or not the crystal survives to each temperature, and leave out anharmonicity and thermal expansion.", "An instability between the calculated wavevectors could be missed, as could a weak one to a uniform strain.", "The Debye temperature is that of a Debye spectrum with the same mean frequency, and can lie far from the usual one, which rests on the sound waves.", "The dispersion's lines are in the reciprocal axes of the conventional cell, and run from Γ up to the wave that doubles the primitive cell. A point with * is interpolated, which is least sure for the lowest branches, and can make a real mode imaginary. At ζ = 0 the longitudinal modes have their shift for that direction.", "Wavevectors q are in the reciprocal axes of the conventional cell. After ≡ comes the shortest equivalent one.", "The remaining notes are on the crystal's structure and ground state.", "r²SCAN+rVV10 puts Cu's and Ag's filled d levels too high, so such a compound's gap is typically 0.6 to 1.1 eV too narrow, and can close."], "caution": "The crystal's structure or ground state is in some doubt; see the notes after the results.", "values": {"has_imaginary_modes": false, "highest_frequency_cm-1": 438, "optical_frequencies_at_gamma_cm-1": [31, 46, 62, 62, 78, 85, 90, 96, 106, 140, 178, 257, 351, 358, 427], "highest_longitudinal_frequency_at_gamma_cm-1": 438, "frequencies_at_zone_boundary_cm-1": {"q = (1, 0, 0) ≡ (0, 1, 0)": [13, 15, 27, 41, 59, 64, 65, 69, 87, 88, 97, 106, 140, 180, 257, 351, 362, 436], "q = (1/2, 1/2, 0)": [27, 42, 44, 49, 51, 53, 73, 76, 86, 97, 104, 107, 152, 179, 259, 352, 358, 428], "q = (1/2, 1/2, 1/2)": [36, 36, 45, 45, 61, 61, 77, 77, 83, 83, 127, 127, 135, 135, 298, 298, 404, 404], "q = (1, 0, 1/2) ≡ (0, 1, 1/2)": [47, 47, 50, 50, 57, 57, 75, 75, 82, 82, 124, 124, 135, 135, 303, 303, 404, 404], "q = (0, 0, 1/2)": [50, 50, 50, 50, 57, 57, 75, 75, 86, 86, 124, 124, 135, 135, 301, 301, 405, 405]}, "dispersion_cm-1": {"(ζ, 0, 0)": {"ζ = 0": [0, 0, 0, 31, 46, 62, 62, 78, 90, 96, 101, 106, 157, 178, 257, 351, 358, 427], "ζ = 1/4*": [16, 26, 37, 44, 47, 59, 59, 80, 95, 97, 98, 106, 156, 178, 258, 351, 358, 427], "ζ = 1/2*": [32, 42, 44, 44, 51, 53, 71, 81, 85, 97, 103, 107, 153, 179, 259, 352, 358, 428], "ζ = 3/4*": [29, 38, 41, 41, 51, 60, 65, 71, 85, 97, 100, 106, 146, 179, 258, 352, 359, 432], "ζ = 1": [13, 15, 27, 41, 59, 64, 65, 69, 87, 88, 97, 106, 140, 180, 257, 351, 362, 436]}, "(0, ζ, 0)": {"ζ = 0": [0, 0, 0, 31, 46, 62, 62, 85, 90, 96, 99, 106, 140, 180, 257, 351, 358, 438], "ζ = 1/4*": [5, 5, 19, 31, 45, 62, 63, 86, 90, 96, 97, 106, 140, 180, 257, 351, 359, 438], "ζ = 1/2*": [9, 10, 29, 36, 44, 61, 63, 86, 89, 90, 97, 106, 140, 180, 257, 351, 360, 437], "ζ = 3/4*": [12, 13, 28, 42, 52, 60, 64, 80, 87, 89, 97, 106, 140, 180, 257, 351, 361, 436], "ζ = 1": [13, 15, 27, 41, 59, 64, 65, 69, 87, 88, 97, 106, 140, 180, 257, 351, 362, 436]}, "(0, 0, ζ)": {"ζ = 0": [0, 0, 0, 31, 46, 62, 71, 78, 85, 90, 96, 114, 140, 178, 257, 358, 365, 427], "ζ = 1/8*": [11, 14, 25, 36, 47, 61, 77, 79, 85, 85, 101, 112, 139, 175, 261, 348, 374, 425], "ζ = 1/4*": [25, 27, 44, 47, 51, 58, 78, 80, 83, 90, 107, 108, 136, 167, 272, 333, 385, 421], "ζ = 3/8*": [39, 40, 53, 54, 55, 57, 73, 80, 83, 93, 115, 116, 130, 153, 286, 317, 395, 414], "ζ = 1/2": [50, 50, 50, 50, 57, 57, 75, 75, 86, 86, 124, 124, 135, 135, 301, 301, 405, 405]}}, "density_of_states": {"bin_width_cm-1": 25, "percent_of_modes": [2, 19, 16, 18, 10, 7, 3, 1, 0, 0, 3, 3, 2, 3, 3, 3, 4, 2]}, "mean_frequency_cm-1": 140, "mean_frequency_by_element_cm-1": {"Cs": 54, "Cu": 148, "S": 219}, "debye_temperature_of_the_mean_frequency_K": 269, "widest_gap_cm-1": 77, "branch_groups": [{"branches": 14, "range_cm-1": [0, 180], "kinetic_energy_percent": {"Cs": 43, "Cu": 36, "S": 21}}, {"branches": 4, "range_cm-1": [257, 438], "kinetic_energy_percent": {"S": 75, "Cu": 25}}], "zero_point_energy_meV_per_atom": 26.1, "vibrational_free_energy_meV_per_atom": {"50 K": 24, "100 K": 16, "200 K": -13, "298 K": -53, "600 K": -219, "1000 K": -499}, "vibrational_entropy_J_per_K_mol_atoms": {"50 K": 9.8, "100 K": 20.6, "200 K": 34.6, "298 K": 43.8, "600 K": 60.6, "1000 K": 73.3}, "isochoric_heat_capacity_J_per_K_mol_atoms": {"50 K": 12.8, "100 K": 18.1, "200 K": 22.1, "298 K": 23.5, "600 K": 24.5, "1000 K": 24.8}, "isochoric_specific_heat_at_298_K_J_per_g_K": 0.308, "mean_on_site_force_constant_N_per_m": {"Cs": 25, "Cu": 130, "S": 122}, "rms_displacement_along_one_axis_at_298_K_Å": {"Cs": 0.172, "Cu": 0.153, "S": 0.168}, "rms_displacement_along_one_axis_at_0_K_Å": {"Cs": 0.052, "Cu": 0.054, "S": 0.064}, "rms_displacement_by_axis_at_298_K_Å": {"Cs": {"a": 0.164, "b": 0.171, "c": 0.18}, "Cu": {"a": 0.174, "b": 0.154, "c": 0.128}, "S": {"a": 0.205, "b": 0.145, "c": 0.146}}}, "structure": {"cell": {"a": 5.242, "b": 14.818, "c": 5.039}, "sites": [["Cs", "4c", 0, 0.3519, 0.25], ["Cu", "4a", 0, 0, 0], ["S", "4c", 0, 0.117, 0.25]], "relaxed_in": "r²SCAN+rVV10", "starting_structure": "a calculated one from the Alexandria database"}, "ground_state": {"method": "r²SCAN+rVV10", "program": "dft", "energy_above_hull_meV_per_atom": 0, "magnetic_order": "none"}, "notes_on_the_results": {"notes": ["The zone's boundary is listed only where a wave doubles the cell. The softest mode there has 53% of its kinetic energy on Cs, 31% on Cu and 16% on S, and moves the atoms mostly along c.", "The remaining notes are on the crystal's structure and ground state.", "Only estimates put some other structures of this formula higher, so one may still be lower. They rest partly on a stored DFT result in the DFT code's r²SCAN, shifted by a fit to the scale of the DFT code's r²SCAN+rVV10, and partly on structures that a learned potential relaxed, and DFT didn't."]}, "run_times": {"this_property": ["r²SCAN+rVV10 single point (6 atoms, 192 k-points): 15 s on 4 vCPUs (Intel Xeon).", "r²SCAN+rVV10 single point, 30 runs: from 6 s to 42 s (both of those: 6 atoms, 192 k-points) on 16 vCPUs, summing to 9.5 min.", "r²SCAN DFPT permittivity and Born charges with their ground state (6 atoms, 72 k-points, 384-point k-mesh for the density and further k-points of its own for the field's response): 2.0 min on 4 vCPUs (Intel Xeon).", "phonopy, phonon spectrum and thermal properties from given force constants (6 atoms): 3 s on 4 vCPUs (AMD EPYC).", "phonopy, phonon density of states from given force constants (6 atoms): 1 s on 4 vCPUs (AMD EPYC).", "phonopy, phonon dispersion from given force constants (6 atoms): 2 s on 4 vCPUs (AMD EPYC).", "Together these used 2.7 vCPU-hours."]}}